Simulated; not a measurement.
{"formula": "MgZn2Ga3", "space_group": "Cmmm", "property": "relaxed structure and formation energy", "method": {"name": "r²SCAN", "program": "dft", "known_error": "On alloys and other crystals with few anions or none in our tests, it missed measured formation enthalpies by 0.05 eV per atom and volumes by 1.5% on average. Its competing phases and elements may have used any of our builds. Put on one zero, their energies agreed within 0.13 meV per atom in nine of ten, but about one magnetic run in fifty ended in another state."}, "notes": ["A learned potential took the relaxation's first steps, and DFT finished it. No distortion of lower symmetry was looked for, except any that an order of spins or orbitals brings, so the crystal may be unstable against one.", "The hull is built from a list of measured and predicted phases of these elements, in the same method. Most of those were relaxed by a learned potential and then loosely by DFT, which in a few left the potential's cell as it was.", "The states at the Fermi level are averaged over about 0.1 eV.", "A label such as Ga1 counts that element's sites, in the structure's order.", "The formation energy is relative to hcp Mg, hcp Zn and α-Ga.", "Our list of phases has no other structure of this formula, so none was compared."], "values": {"formation_energy_eV_per_atom": 0.006, "energy_above_hull_meV_per_atom": 90, "cohesive_energy_eV_per_atom": 2.19, "band_gap_eV": 0.0, "states_at_fermi_level_per_eV_per_atom": 0.3, "unenhanced_sommerfeld_coefficient_mJ_per_K2_per_mol_of_atoms": 0.72, "density_g_per_cm3": 6.09, "volume_Å3_per_atom": 16.56, "magnetic_order": "none", "dimensions_of_bonding": 3, "is_polar": false, "nearest_neighbours_Å": {"Zn–Ga": 2.78, "Mg–Ga": 2.85}, "neighbours": {"Mg": "8 Ga (4 at 2.85 and 4 at 2.89 Å) and 4 Zn at 2.92 Å [cuboctahedron]", "Zn": "8 Ga (2 at 2.78, 4 at 2.85 and 2 at 2.90 Å), 2 Zn at 2.78 Å and 2 Mg at 2.92 Å [cuboctahedron]", "Ga1": "4 Mg at 2.85 Å, 4 Zn at 2.90 Å and 4 Ga at 2.91 Å [cuboctahedron]", "Ga2": "6 Zn (2 at 2.78 and 4 at 2.85 Å), 4 Ga (2 at 2.81 and 2 at 2.91 Å) and 2 Mg at 2.89 Å [cuboctahedron]"}, "lowest_mixture_of_other_formulas": [{"formula": "Mg2Zn11", "space_group": "Pm-3", "share_of_atoms": 0.394, "formation_energy_eV_per_atom": -0.084, "structure_is_from": "the Materials Project"}, {"formula": "Mg2Ga5", "space_group": "I4/mmm", "share_of_atoms": 0.371, "formation_energy_eV_per_atom": -0.137, "structure_is_from": "the Materials Project"}, {"formula": "Ga", "share_of_atoms": 0.235}], "energy_above_that_mixture_meV_per_atom": 90}, "structure": {"cell": {"a": 4.062, "b": 12.195, "c": 4.012}, "sites": [["Mg", "2a", 0, 0, 0], ["Zn", "4i", 0, 0.328, 0], ["Ga", "2c", 0.5, 0, 0.5], ["Ga", "4j", 0, 0.1705, 0.5]], "relaxed_in": "r²SCAN", "before_relaxation": {"source": "a calculated one from the Alexandria database", "space_group": "Cmmm", "cell": {"a": 4.187, "b": 12.482, "c": 4.018}, "sites": [["Mg", "2a", 0, 0, 0], ["Zn", "4i", 0, 0.3294, 0], ["Ga", "2c", 0.5, 0, 0.5], ["Ga", "4j", 0, 0.1711, 0.5]]}}, "notes_on_the_results": {"notes": ["No lower state came from starting with parallel spins."]}, "run_times": {"relaxation_and_ground_state": ["The learned potential PET-MAD, first guess at the structure, which DFT may not use (6 atoms): 12 s on 4 vCPUs (AMD EPYC).", "r²SCAN single point, 5 runs (6 atoms): from 7 s (288 k-points, light settings) to 15 s (864 k-points) on 4 vCPUs (AMD EPYC), summing to 51 s.", "r²SCAN relaxation (6 atoms, 378 k-points, 10 steps): 21 s on 4 vCPUs (AMD EPYC).", "r²SCAN relaxation (6 atoms, 864 k-points, 6 steps): 11 s on 16 vCPUs (AMD EPYC).", "r²SCAN single point with band energies (6 atoms, 480 k-points, bands at 358 k-points): 10 s on 16 vCPUs (AMD EPYC).", "Together these used 11 vCPU-minutes."]}}